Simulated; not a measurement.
{"material": "amorphous HfAl₂O₅", "defect": "Ti in place of Hf", "method": "These results are calculated by density functional theory, in the hybrid HSE06 unless a key names another functional. The film is modelled by 6 periodic cells, with no surface, which were chosen from 8 for a low energy and a wide gap. First the learned potential PET-MAD-S 1.6 quenched them from the melt at about 70 K/ps, with springs to keep hot anions from pairing. r²SCAN then aged each by keeping whichever of over 100 local disturbances lowered it, and r²SCAN+rVV10 relaxed it to zero stress. Plain r²SCAN then relaxed its atoms once more. Each site is a random Hf atom of a cell. The film only relaxes about the defect, and isn't melted or annealed with it, so an impurity that was there during growth may be bonded otherwise. Our plane-wave PAW DFT code relaxed each charge at fixed volume and spin, first in r²SCAN (500 eV) from distorted starts and from the neighbouring charges' structures, and then in HSE06 (450 eV) from the best of those, at the k-point (¼, ¼, ¼), with Γ too for the band edges. Spin–orbit coupling and zero-point motion are left out. Charged cells have Kumagai and Oba's correction, and vertical levels that of Gake et al., both in our own code, with the film's dielectric constants from perturbation theory in r²SCAN, at Γ in one to three of its cells.", "known_error": "In our tests, mostly on vacancies, H and main-group guests in oxides and nitrides, a site's thermodynamic level in HSE06 moved by 0.05 eV in VASP at the same structures (root mean square), by 0.2 in a cell four times as large, and by 0.2 with 60% more starts, which moved a mean of six sites by 0.1. Most hardly moved, and a few by 1 eV or more. Those starts moved HSE06's vertical levels by 0.4 eV, and formation energies in both HSE06 and r²SCAN by 0.2, apart from two sites in Si₃N₄. Where we compared them, HSE06's gaps of such cells lay from about 1.5 eV under measured ones (SiO₂ and AlN) to about 1 over (Nb₂O₅), so whether a level near an edge is in a real film's gap isn't settled.", "check_against_measurements": "In HSE06, eleven vertical levels in amorphous oxides were 0.9 eV from measured absorption, photoemission and detrapping energies (root mean square), which misses our bar of 0.6, though an absorption also has the attraction that these leave out. The error in a change was 1.2 eV, against 2.1 for predicting none. HSE06's thermodynamic levels in two silicate glasses failed against redox potentials in melts: under 80% of pairs were in order, and changes were worse than predicting none. A melt compensates each charge and these cells don't, and the errors follow the defect's charge, by about 1 eV for each unit.", "definitions": "A level is the Fermi level at which two relaxed charges are equal in energy, whatever barrier lies between them. A vertical level keeps the atoms of its first charge, and has no attraction between electron and hole. Each method's edges are its own highest filled and lowest empty levels of the same cell with nothing added. They can be tail states, and they and the film's own traps can lie on the miscoordinated atoms that a fast quench leaves. U is the level at which a charge gains an electron less that at which it loses one. It is given only at sites where every carrier is on or beside the defect, and the spin on the Ti changes in both steps with no bond between anions made or broken, so its mean needn't be the difference of the mean levels. A carrier counts as spread if under about half of it lies in a sphere of 15 atoms' volume. So small a cell can't hold a shallow, hydrogen-like state. A state with no unpaired electron is spin-restricted. Each method has its own state of each charge, which is the lowest that it found, except that one with a spread carrier has to be 0.7 eV lower to count, and one with a carrier trapped elsewhere 0.5 eV. Charges that weren't tried can be lower, as the film itself can trap further carriers. A bond is any contact within 0.45 Å of the covalent radii's sum that no third atom bridges at over 80°. Formation energies have the Fermi level at the method's own valence edge, and exchange atoms with ω-Ti and hcp Hf. They leave out what the glass itself gained, where undoing the defect shows a gain. If the Ti held all the change, its formal valence would be the charge plus 4. An atom's spin or share is that in its Voronoi cell.", "charges_tried": ["+1", "0", "−1", "−2"], "site": "3 of 6", "place_angstrom": [7.5, 0.05, 9.79], "bonds_of_the_Hf_that_was_there_in_r2scan": "O at 2.00, O at 2.15, O at 2.19, O at 2.22, O at 2.23, O at 2.28, O at 2.36 Å", "the_host_cells_atoms_by_number_of_bonds_in_r2scan": {"Al": {"4": 9, "5": 15, "6": 4}, "Hf": {"6": 4, "7": 8, "8": 2}, "O": {"2": 1, "3": 47, "4": 22}}, "structure_before_relaxing_made_from_the_r2scan_host": {"lattice_angstrom": [[10.481, 0.263, -0.038], [0.264, 10.59, -0.136], [-0.039, -0.135, 10.837]], "positions_angstrom": {"Al1": [2.54, 3.18, 4.39], "Al2": [7.61, 3.88, 3.61], "Al3": [4.09, 4.8, 6.17], "Al4": [2.14, 8.14, 10.09], "Al5": [4.67, 5.15, 3.28], "Al6": [9.76, 1.92, 10.57], "Al7": [1.59, 0.49, 8.94], "Al8": [3.72, 10.26, 3.5], "Al9": [9.7, 6.68, 6.04], "Al10": [6.31, 9.16, 2.06], "Al11": [3.95, 3.42, 10.56], "Al12": [9.69, 4.06, 1.84], "Al13": [10.24, 7.91, 8.89], "Al14": [7.59, 6.3, 1.47], "Al15": [4.96, 1.39, 8.42], "Al16": [0.6, 8.87, 3.81], "Al17": [2.54, 2.82, 7.79], "Al18": [7.03, 5.8, 5.54], "Al19": [2.71, 5.88, 8.88], "Al20": [3.35, 7.82, 2.44], "Al21": [9.65, 8.5, 0.91], "Al22": [8.26, 8.24, 3.76], "Al23": [1.1, 8.61, 6.72], "Al24": [0.82, 0.79, 4.53], "Al25": [1.73, 5.48, 1.15], "Al26": [1.81, 6.0, 4.28], "Al27": [3.59, 10.35, 6.35], "Al28": [10.05, 3.88, 5.13], "Hf29": [7.59, 8.49, 7.12], "Hf30": [4.67, 6.72, 10.85], "Hf31": [1.92, 1.95, 1.38], "Hf32": [9.55, 1.03, 7.12], "Hf33": [7.17, 3.52, 10.49], "Hf34": [4.58, 7.74, 7.24], "Hf35": [8.48, 0.85, 2.29], "Hf36": [7.74, 6.49, 9.3], "Hf37": [5.11, 1.92, 2.23], "Hf38": [4.42, 10.18, 0.06], "Hf39": [10.28, 4.29, 8.42], "Hf40": [7.05, 3.12, 7.06], "Hf41": [6.4, 0.3, 5.38], "O42": [5.92, 7.19, 5.9], "O43": [7.96, 4.56, 1.71], "O44": [9.86, 8.2, 7.03], "O45": [2.31, 8.97, 3.36], "O46": [3.54, 5.99, 7.27], "O47": [9.78, 6.16, 9.02], "O48": [5.51, 3.45, 0.78], "O49": [1.46, 7.47, 8.39], "O50": [1.8, 4.37, 8.51], "O51": [10.19, 2.38, 1.48], "O52": [0.83, 7.2, 5.14], "O53": [5.82, 8.59, 0.39], "O54": [3.98, 3.45, 3.28], "O55": [5.61, 10.54, 9.31], "O56": [8.08, 6.46, 7.06], "O57": [5.83, 0.27, 1.38], "O58": [9.23, 0.88, 9.25], "O59": [10.29, 5.06, 6.48], "O60": [0.83, 10.07, 7.77], "O61": [8.57, 6.69, 4.64], "O62": [2.51, 3.87, 0.84], "O63": [0.13, 5.12, 1.5], "O64": [9.0, 2.91, 7.6], "O65": [8.76, 10.03, 0.68], "O66": [7.3, 4.57, 8.74], "O67": [1.02, 1.2, 10.51], "O68": [7.99, 1.82, 0.42], "O69": [9.35, 3.62, 10.21], "O70": [10.23, 0.31, 3.19], "O71": [5.78, 4.56, 6.37], "O72": [2.15, 6.3, 10.61], "O73": [7.14, 7.6, 2.54], "O74": [0.38, 8.28, 10.57], "O75": [5.58, 1.7, 6.75], "O76": [7.02, 2.29, 3.01], "O77": [7.91, 10.47, 7.52], "O78": [7.94, 1.5, 5.73], "O79": [4.77, 8.89, 3.0], "O80": [2.9, 8.75, 6.54], "O81": [3.98, 2.82, 8.86], "O82": [4.47, 6.33, 1.99], "O83": [0.94, 2.09, 8.15], "O84": [2.09, 6.49, 2.61], "O85": [7.81, 9.14, 5.25], "O86": [3.59, 5.64, 4.64], "O87": [0.47, 9.8, 5.34], "O88": [3.74, 1.65, 11.16], "O89": [6.23, 7.64, 8.49], "O90": [0.09, 1.95, 5.62], "O91": [8.02, 4.15, 5.43], "O92": [2.73, 9.84, 9.73], "O93": [4.16, 5.06, 9.86], "O94": [9.83, 8.37, 2.75], "O95": [8.5, 8.55, 9.11], "O96": [3.12, 0.86, 7.83], "O97": [5.28, 9.72, 6.41], "O98": [4.96, 0.77, 4.01], "O99": [6.61, 2.11, 9.07], "O100": [3.21, 0.46, 2.07], "O101": [6.57, 5.88, 0.04], "O102": [3.09, 3.32, 6.12], "O103": [1.64, 2.03, 3.42], "O104": [3.3, 8.44, 0.77], "O105": [1.22, 4.37, 4.44], "O106": [2.6, 0.41, 5.05], "O107": [7.59, 10.04, 3.11], "O108": [8.67, 7.14, 0.4], "O109": [3.78, 7.56, 9.22], "O110": [6.33, 5.11, 3.8], "O111": [9.38, 3.67, 3.52], "Ti112": [7.5, 0.05, 9.79]}}, "gap_in_hse06_ev": 5.73, "gap_in_r2scan_ev": 4.53, "levels": [{"charges": "+1/0", "above_valence_edge_in_hse06_ev": 0.82, "below_conduction_edge_in_hse06_ev": 4.91, "above_valence_edge_in_r2scan_ev": 0.12, "notes_on_hse06": ["Here a carrier lies mainly on the film's atoms beyond the defect's first neighbours at charge +1, in a trap that the film has anyway or that the defect made."]}, {"charges": "0/−1", "above_valence_edge_in_hse06_ev": 3.26, "below_conduction_edge_in_hse06_ev": 2.47, "above_valence_edge_in_r2scan_ev": 2.8}, {"charges": "−1/−2", "above_valence_edge_in_hse06_ev": 4.98, "below_conduction_edge_in_hse06_ev": 0.75, "above_valence_edge_in_r2scan_ev": 4.14}], "vertical_levels": [{"from_charge": "0", "to_charge": "−1", "above_valence_edge_in_hse06_ev": 4.59, "below_conduction_edge_in_hse06_ev": 1.14}, {"from_charge": "−1", "to_charge": "0", "above_valence_edge_in_hse06_ev": 2.08, "below_conduction_edge_in_hse06_ev": 3.65}, {"from_charge": "−1", "to_charge": "−2", "above_valence_edge_in_hse06_ev": 6.17, "below_conduction_edge_in_hse06_ev": -0.44, "notes_on_hse06": ["Here it lies within the conduction band."]}, {"from_charge": "−2", "to_charge": "−1", "above_valence_edge_in_hse06_ev": 3.76, "below_conduction_edge_in_hse06_ev": 1.97}], "u_by_charge_in_hse06_ev": {"−1": 1.71}, "states_in_hse06": [{"charge": "+1", "unpaired_electrons": 1, "carriers": "some trapped elsewhere in the film", "lowest_of_the_charges_tried_at_fermi_levels": "below 0.82 eV", "formation_energy_in_r2scan_ev": 2.1, "correction_included_in_hse06_ev": -0.04, "bonds_of_the_added_Ti": "O at 1.81, O at 1.88, O at 2.17, O at 2.21, O at 2.25, O at 2.26, O at 2.39 Å", "atoms_with_most_spin": [{"atom": "O93", "spin": 0.6, "from_the_added_atom_angstrom": 6.2, "bonds": "Al at 1.85, Al at 1.98, Hf at 2.11 Å"}, {"atom": "O72", "spin": 0.35, "from_the_added_atom_angstrom": 6.5, "bonds": "Al at 1.78, Al at 1.90, Al at 2.09, Hf at 2.49 Å"}], "other_minima": [{"uncorrected_energy_over_this_in_hse06_ev": 0.59, "unpaired_electrons": 1}, {"uncorrected_energy_over_this_in_hse06_ev": 0.73, "unpaired_electrons": 1, "carriers": "on or beside the defect"}], "unpaired_electrons_tried_in_either_method": [1], "starts": {"HSE06": 3, "r²SCAN": 9}, "largest_force_ev_per_angstrom": 0.031, "relaxed_positions_of_atoms_that_moved_over_0.15_angstrom": {"Al16": [0.55, 9.02, 3.66], "Al19": [2.62, 5.94, 8.78], "O52": [0.87, 7.14, 5.27], "O72": [2.28, 6.17, 10.63], "O93": [3.94, 5.05, 9.95], "Ti112": [7.62, 0.03, 9.62]}}, {"charge": "0", "unpaired_electrons": 0, "lowest_of_the_charges_tried_at_fermi_levels": "above 0.82 eV and below 3.26 eV", "formation_energy_in_r2scan_ev": 2.23, "bonds_of_the_added_Ti": "O at 1.81, O at 1.87, O at 2.09, O at 2.17, O at 2.21, O at 2.33, O at 2.61 Å", "unpaired_electrons_tried_in_either_method": [0], "starts": {"HSE06": 1, "r²SCAN": 7}, "largest_force_ev_per_angstrom": 0.037, "relaxed_positions_of_atoms_that_moved_over_0.15_angstrom": {"Al16": [0.56, 9.0, 3.7], "O55": [5.75, 10.59, 9.36], "O99": [6.58, 2.25, 8.99], "Ti112": [7.65, -0.04, 9.62]}}, {"charge": "−1", "unpaired_electrons": 1, "carriers": "on or beside the defect", "lowest_of_the_charges_tried_at_fermi_levels": "above 3.26 eV and below 4.98 eV", "formation_energy_in_r2scan_ev": 5.03, "correction_included_in_hse06_ev": 0.31, "bonds_of_the_added_Ti": "O at 1.92, O at 2.10, O at 2.16, O at 2.23, O at 2.28, O at 2.32, O at 2.54 Å", "atoms_with_most_spin": [{"atom": "Ti112", "spin": 0.92}], "other_minima": [{"uncorrected_energy_over_this_in_hse06_ev": 0.1, "unpaired_electrons": 1}], "unpaired_electrons_tried_in_either_method": [1], "starts": {"HSE06": 2, "r²SCAN": 8}, "largest_force_ev_per_angstrom": 0.05, "relaxed_positions_of_atoms_that_moved_over_0.15_angstrom": {"Ti112": [7.65, 0.01, 9.74]}}, {"charge": "−2", "unpaired_electrons": 2, "carriers": "on or beside the defect", "lowest_of_the_charges_tried_at_fermi_levels": "above 4.98 eV", "formation_energy_in_r2scan_ev": 9.17, "correction_included_in_hse06_ev": 0.89, "bonds_of_the_added_Ti": "O at 2.05, O at 2.14, O at 2.25, O at 2.27, O at 2.31, O at 2.60 Å", "atoms_with_most_spin": [{"atom": "Ti112", "spin": 1.67}], "other_minima": [{"uncorrected_energy_over_this_in_hse06_ev": 0.64, "unpaired_electrons": 0}], "unpaired_electrons_tried_in_either_method": [0, 2], "starts": {"HSE06": 2, "r²SCAN": 12}, "largest_force_ev_per_angstrom": 0.026, "relaxed_positions_of_atoms_that_moved_over_0.15_angstrom": {"O66": [7.49, 4.6, 8.73], "O68": [7.99, 1.95, 0.5], "O77": [7.98, 10.51, 7.35], "O99": [6.43, 2.37, 9.01], "Ti112": [7.56, -0.19, 9.73]}}]}